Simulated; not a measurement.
{"formula": "ThAl3", "space_group": "P6_3/mmc", "property": "surface energy and work function", "of": {"face": "(1 0 -1 0)", "termination": "Th, with Al at 0.31 Å beneath it as cut"}, "method": {"name": "r²SCAN on a slab", "program": "dft", "known_error": "In our r²SCAN tests, work functions were 0.2 eV too low on average and up to 0.7 (37 faces of 16 crystals), and five elements' mean surface energies within 21% of measurement; compounds' are untested."}, "notes": ["The surface stress is rough: in our test on one face of a metal, it went from 0.8 to 1.9 N/m with the mesh and the thickness.", "The cut breaks 26.7 Th–Al (3.18 to 3.28 Å) bonds per nm², for the two new faces together.", "The slab is bare and stoichiometric. A learned potential (PET-OMat) chose its cut and starting positions, from which r²SCAN relaxed it. A reconstruction may have been missed, and no other thickness was tried.", "The values leave out spin–orbit coupling."], "caution": "The crystal's structure or ground state is in some doubt; see the notes after the results.", "structure": {"cell": {"a": 6.539, "c": 4.585}, "sites": [["Th", "2c", "1/3", "2/3", 0.25], ["Al", "6h", 0.8608, 0.7216, 0.25]], "relaxed_in": "r²SCAN", "starting_structure": "a calculated one from the Materials Project", "slab": {"atoms": 24, "thickness_A": 17.0, "surface_cell": {"a": 4.59, "b": 6.54, "gamma": 90.0}}}, "values": {"surface_energy_J_per_m2": 1.26, "work_function_eV": 3.09, "tensile_surface_stress_averaged_over_directions_N_per_m": 0.1, "outer_atoms_move_out_from_slab_middle_A": {"Th": -0.28}}, "ground_state": {"method": "r²SCAN", "program": "dft", "energy_above_hull_meV_per_atom": 0, "magnetic_order": "none"}, "notes_on_the_results": {"notes": ["The remaining notes are on the crystal's structure and ground state.", "Learned potentials relaxed some other structures of this formula and put them higher, and DFT didn't calculate them, so one may still be lower."]}, "run_times": {"this_property": ["The learned potential PET-OMat, first guess at the structure, which DFT may not use (8 atoms): 11 s on 4 vCPUs (Intel Xeon).", "The learned potential PET-OMat, screening and relaxations of candidate slabs, 3 runs (at most 112 atoms): from 28 s (1 face) to 2.1 min (11 faces) on 16 vCPUs (AMD EPYC), summing to 3.2 min.", "r²SCAN relaxation in a fixed cell, 3 runs (24 atoms, cell with vacuum, 5 steps): from 23 s (36 k-points) to 45 s (48 k-points) on 4 vCPUs (AMD EPYC 9R45), summing to 1.8 min.", "r²SCAN single point, 6 runs: from 10 s (8 atoms, 1,215 k-points) to 1.8 min (24 atoms, 108 k-points, cell with vacuum) on 4 vCPUs, summing to 4.7 min.", "Together these used 79 vCPU-minutes.", "These runs were for 3 cuts of its faces together."]}}